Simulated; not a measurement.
{"formula": "La2CoRh4P3", "space_group": "P-4m2", "property": "Bader charges", "method": {"name": "r²SCAN, with Bader's analysis of the density", "program": "our DFT code", "known_error": "In our tests on over 100 crystals, our DFT code's and VASP's mean charges of an element differed by 0.01 e in the median, and by about 0.3 e at most, in perchlorates, where our DFT code's match a calculation with all the electrons."}, "notes": ["Sites are numbered by element in the order of the structure's list, and are given only where an element's atoms differ by 0.05 e or more.", "A Bader charge is not an oxidation state: in a salt it's usually smaller, and in an alloy it also counts how the atoms share the space.", "Our own script averages the atoms' charges, and gives any maximum of the density on a bond between two like atoms of a non-metal or metalloid to those atoms.", "Electrons between the atoms, as in an electride, count as an atom's unless the density has a maximum there.", "The remaining notes are on the crystal's structure and ground state.", "r²SCAN puts the magnetic metals Cr, Fe and Co too low in energy beside many of their compounds, so one that has been made can seem unstable, most of all where that element is among its competing phases.", "r²SCAN can give a metal moments that are too large, or that the real one lacks, and can choose the wrong order."], "caution": "The crystal's structure or ground state is in some doubt; see the notes after the results.", "structure": {"cell": {"a": 4.136, "c": 9.896}, "sites": [["La", "2g", 0, 0.5, 0.2455], ["Co", "1a", 0, 0, 0], ["Rh", "1c", 0.5, 0.5, 0.5], ["Rh", "1d", 0, 0, 0.5], ["Rh", "2g", 0, 0.5, 0.8755], ["P", "1b", 0.5, 0.5, 0], ["P", "2g", 0, 0.5, 0.6348]], "relaxed_in": "r²SCAN", "starting_structure": "a calculated one from the Alexandria database"}, "values": {"mean_charges_e": {"La": 1.58, "Co": 0.26, "Rh": -0.47, "P": -0.52}, "charges_of_unlike_sites_e": {"Rh1": -0.28, "Rh2": -0.28, "Rh3": -0.66, "P1": -0.56, "P2": -0.5}, "mean_basin_volumes_Å3": {"La": 19.4, "Co": 12.2, "Rh": 17.4, "P": 16.2}}, "ground_state": {"method": "r²SCAN", "program": "our DFT code", "energy_above_hull_meV_per_atom": 73, "magnetic_order": "ferromagnetic", "kind_of_order_is_decided_in_this_method": false}, "notes_on_the_results": {"notes": ["The remaining notes are on the crystal's structure and ground state.", "The magnetic order is undecided, since the lowest states are too close to rank with confidence."]}, "run_times": {"this_property": ["Our DFT code, r²SCAN single point with Bader charges (10 atoms, 864 k-points, spin-polarised): 64 s on 16 vCPUs (Intel Xeon)."]}}